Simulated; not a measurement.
{"material": "amorphous SiO₂/largely crystalline HfO₂ with an oxide layer of 50% P and 50% U", "family": "dipole layers between amorphous silica and largely crystalline hafnia", "design": {"dopant": "U", "codopant": "P", "share": 50}, "added_cations_1e14_per_cm2": {"P": 3.63, "U": 3.63}, "method": "Learned potentials made this structure. NEP89 quenched the two films, and PET-MAD relaxed them, and then, with every mass set to 25 u, melted the middle of the stack at 5000 K, held it at 3200 K for 4.5 ps, cooled it to 1400 K in 9 ps and then to 100 K, and relaxed it. r²SCAN at 500 eV (PAW, Γ point, dipole correction) then relaxed it for up to 12 steps, towards 0.12 eV/Å. Atoms tagged 0 stayed where the potentials put them, and those tagged 2 moved as one body. The undoped stacks' and crystalline oxides' values were calculated beforehand in the DFT code, with the same PAW files. A threshold shift is the vacuum step of a blank, which is the same stack with a layer of HfO₂, less this stack's. In trials with P alone, no chain of bonds joined the silica to the hafnia in 3 of 16 cells. The shift of such a cell is that of two separate faces with the oxide between them, and not of a bonded gate stack.", "check_against_measurements": "This method missed its check: for six elements, differences between mean shifts were 0.32 V off, where 0.25 was allowed and predicting no change gives 0.44. That supports a large change's direction, and not its size. The other quantities are unchecked. No measured shift was compared for P. No measured shift was compared for U.", "limits": "There is no silicon channel, gate metal or fixed charge, and the layer was put at the interface by hand. The potentials have no explicit long-range electrostatics. PET-MAD's energies favour large dipoles more than r²SCAN's do, so it probably exaggerates differences between layers. The slab's free faces can set its gap. The melt's height is fixed by an assumed volume for each oxide, which the added thickness mostly repeats.", "note": "This is one small glass. Its step scatters from glass to glass by 0.6 to 1.2 V, depending on the layer, so only the mean of many is a prediction. A state's shares are as the DFT code divides it among the atoms, and another division would give other shares.", "zero_of_the_shifts": "The blank only adds HfO₂ to HfO₂, which should shift nothing, yet its vacuum step lies 0.26 ± 0.05 V from that of the stack with no layer, for an unknown cause. So the zero of these shifts is unsure by about that much, and those from the blank were mostly more negative than the measured ones.", "threshold_shift_of_all_cells_V": {"mean": -0.467, "standard_error": 0.073, "cells": 119, "mean_from_the_stack_with_no_layer": -0.19}, "left_out_of_the_mean_because": "the gap was under 0.2 eV", "r2SCAN": {"vacuum_step_hafnia_less_silica_eV": -0.579, "slab_gap_eV": 0.007, "highest_filled_state_shares": {"O": 0.09, "Si": 0.0, "Hf": 0.01, "P": 0.0, "U": 0.91}, "lowest_empty_state_shares": {"O": 0.09, "Si": 0.0, "Hf": 0.0, "P": 0.0, "U": 0.91}, "threshold_shift_V": -0.79, "largest_force_left_eV_per_angstrom": 0.066, "dopants": {"P": {"effective_coordination_number": 3.95, "oxygen_bond_angstrom": 1.533, "share_of_its_oxygens_on_Si": 0.31, "share_of_its_oxygens_on_Hf": 0.56}, "U": {"effective_coordination_number": 3.72, "oxygen_bond_angstrom": 1.985, "share_of_its_oxygens_on_Si": 0.12, "share_of_its_oxygens_on_Hf": 0.5}}, "Si_O_Si_bridges": 43, "oxygens_on_one_Si": 10, "O_O_bonds": 1}, "structure_from_the_learned_potentials": {"cell_angstrom": [10.5, 10.5, 30.0], "elements": "O O Si O O O O Si Si O O Si O O O Si O O Si Si Si O O Si O O O Si O O Si Si O O O O O Si Si O O O Si Si O O Si O O Si O O O O O O O O O Si O Si Si O O O O Si Si O O Si Hf O O O Hf Hf O O O Hf O Hf O Hf Hf O O Hf Hf O O O O Hf O O O O Hf Hf O Hf Hf O O O O O O O O O Hf Hf Hf Hf O O O O O Hf O O Hf O O O O Hf O O O Hf Hf O O O Hf O O O O P O O O O O O O O O U O O U P U P O O O O O O O O U O P O", "tags": "100010111010110001101101111100110011101101010001000101011110010100001000112212121111212222222122211212122112112211121222122111111112122211221221111111111111111111111111111111", "positions_angstrom": [[9.813, 3.132, 9.846], [0.514, 7.755, 7.893], [7.578, 5.099, 5.931], [5.448, 2.96, 7.286], [10.498, 0.924, 11.217], [6.96, 9.418, 5.714], [10.418, 0.37, 13.762], [9.183, 4.562, 10.274], [2.57, 0.601, 9.211], [1.35, 4.02, 5.347], [2.153, 1.207, 12.988], [0.034, 3.964, 6.331], [1.306, 1.585, 9.147], [3.202, 8.597, 17.166], [3.249, 5.728, 5.577], [6.077, 6.374, 8.185], [7.47, 6.648, 5.358], [9.79, 5.886, 9.565], [10.301, 1.591, 9.728], [3.808, 7.034, 6.341], [6.267, 3.573, 10.332], [7.592, 4.53, 10.157], [5.039, 7.69, 5.513], [5.645, 3.42, 13.379], [9.527, 8.297, 11.188], [7.943, 10.267, 10.456], [6.941, 2.146, 9.973], [5.591, 7.314, 11.165], [6.71, 7.757, 7.618], [0.316, 5.029, 7.523], [6.749, 0.576, 9.672], [3.634, 0.942, 13.622], [4.504, 6.445, 7.715], [2.979, 3.756, 7.418], [9.581, 4.727, 11.897], [2.896, 0.125, 10.714], [3.47, 0.874, 15.272], [4.164, 3.02, 8.242], [8.178, 9.118, 11.57], [8.704, 0.238, 15.462], [4.05, 3.232, 5.094], [1.822, 6.296, 9.644], [5.555, 2.891, 5.679], [0.904, 0.33, 12.448], [9.461, 0.794, 8.525], [3.743, 1.508, 8.651], [9.966, 0.881, 6.996], [5.436, 0.172, 10.499], [0.534, 10.145, 6.683], [2.902, 4.169, 5.827], [2.411, 9.718, 8.423], [5.959, 6.467, 9.816], [6.595, 4.036, 5.167], [5.11, 6.571, 12.511], [0.008, 2.388, 6.719], [5.777, 3.794, 11.83], [4.387, 8.363, 10.836], [1.592, 7.637, 10.23], [1.202, 9.246, 12.182], [0.559, 6.25, 8.534], [9.084, 4.483, 5.766], [4.252, 9.907, 11.253], [1.488, 8.949, 7.337], [4.868, 3.801, 9.501], [8.576, 0.774, 6.186], [6.12, 1.372, 5.504], [6.996, 5.216, 7.467], [7.029, 0.372, 6.44], [0.566, 7.943, 11.493], [2.605, 8.134, 6.451], [6.599, 0.377, 8.065], [6.583, 7.89, 5.994], [1.832, 2.052, 19.355], [2.739, 8.874, 21.259], [6.37, 5.45, 24.897], [1.451, 0.202, 23.091], [4.118, 3.906, 20.749], [2.562, 8.949, 23.373], [4.879, 8.573, 19.813], [9.228, 3.7, 22.893], [2.751, 3.907, 19.134], [1.452, 5.497, 19.328], [4.831, 4.534, 14.25], [9.133, 3.706, 20.769], [3.928, 1.952, 24.862], [1.188, 8.798, 19.649], [10.476, 0.199, 24.479], [3.981, 0.203, 22.897], [9.176, 1.952, 24.853], [2.565, 1.952, 23.382], [7.812, 5.449, 23.37], [9.175, 5.455, 24.849], [6.371, 8.945, 24.898], [8.218, 2.002, 21.224], [1.119, 1.95, 24.906], [5.226, 0.196, 24.482], [3.978, 3.699, 22.898], [9.809, 9.399, 20.097], [1.998, 9.07, 14.867], [6.697, 3.698, 23.091], [3.959, 7.088, 20.782], [5.225, 7.197, 24.476], [10.176, 3.42, 15.822], [5.226, 3.698, 24.483], [7.814, 1.949, 23.375], [6.108, 0.49, 20.349], [0.479, 3.16, 20.353], [1.448, 3.7, 23.092], [5.176, 5.575, 20.661], [6.791, 9.032, 17.573], [9.226, 7.199, 22.886], [6.698, 0.198, 23.088], [8.336, 5.474, 21.319], [4.584, 0.217, 18.415], [8.154, 4.542, 15.149], [10.473, 3.7, 24.481], [5.992, 1.609, 18.459], [2.562, 5.452, 23.376], [1.118, 5.452, 24.9], [9.23, 0.204, 22.891], [2.39, 6.308, 14.936], [3.976, 7.197, 22.892], [6.371, 1.946, 24.902], [4.104, 10.396, 20.489], [0.588, 8.58, 17.701], [7.973, 0.969, 18.583], [8.117, 0.133, 20.499], [7.847, 4.02, 19.03], [6.995, 6.033, 14.753], [2.592, 5.426, 21.209], [4.942, 2.289, 16.739], [10.473, 7.199, 24.473], [7.651, 8.832, 21.282], [1.445, 7.2, 23.081], [3.928, 8.948, 24.848], [7.812, 8.949, 23.368], [1.404, 4.555, 15.478], [3.123, 1.928, 21.009], [6.696, 7.199, 23.08], [1.12, 8.947, 24.898], [8.93, 7.352, 20.762], [9.177, 8.95, 24.843], [3.926, 5.452, 24.853], [2.591, 7.124, 19.211], [7.632, 2.785, 16.488], [0.052, 5.29, 12.952], [2.897, 3.3, 15.632], [1.157, 4.341, 13.348], [8.032, 6.669, 19.025], [6.937, 8.127, 11.589], [5.384, 2.968, 19.608], [1.22, 5.697, 17.163], [7.147, 3.311, 13.962], [0.121, 1.474, 18.163], [8.474, 5.384, 16.971], [5.048, 8.641, 17.437], [4.96, 6.545, 16.701], [9.93, 5.042, 19.035], [9.196, 1.861, 16.99], [9.323, 9.909, 14.34], [1.368, 7.84, 16.035], [3.504, 2.05, 16.323], [2.558, 1.72, 17.444], [9.869, 8.587, 14.807], [2.17, 0.057, 19.547], [4.227, 10.132, 12.865], [0.36, 7.014, 20.383], [8.335, 9.712, 13.121], [4.717, 2.098, 13.407], [9.774, 5.563, 14.254], [4.964, 6.538, 14.659], [5.148, 8.425, 15.105], [8.489, 5.316, 18.472], [0.641, 6.632, 12.466]]}, "structure_after_r2SCAN": {"cell_angstrom": [10.5, 10.5, 30.0], "elements": "O O Si O O O O Si Si O O Si O O O Si O O Si Si Si O O Si O O O Si O O Si Si O O O O O Si Si O O O Si Si O O Si O O Si O O O O O O O O O Si O Si Si O O O O Si Si O O Si Hf O O O Hf Hf O O O Hf O Hf O Hf Hf O O Hf Hf O O O O Hf O O O O Hf Hf O Hf Hf O O O O O O O O O Hf Hf Hf Hf O O O O O Hf O O Hf O O O O Hf O O O Hf Hf O O O Hf O O O O P O O O O O O O O O U O O U P U P O O O O O O O O U O P O", "tags": "100010111010110001101101111100110011101101010001000101011110010100001000112212121111212222222122211212122112112211121222122111111112122211221221111111111111111111111111111111", "positions_angstrom": [[9.824, 3.123, 9.831], [0.514, 7.755, 7.893], [7.578, 5.099, 5.931], [5.448, 2.96, 7.286], [10.414, 0.894, 11.224], [6.96, 9.418, 5.714], [10.276, 0.238, 13.765], [9.134, 4.533, 10.237], [2.577, 0.593, 9.228], [1.35, 4.02, 5.347], [2.059, 1.032, 12.986], [0.034, 3.964, 6.331], [1.304, 1.566, 9.185], [2.992, 8.123, 17.049], [3.249, 5.728, 5.577], [6.077, 6.374, 8.185], [7.47, 6.648, 5.358], [9.774, 5.854, 9.538], [10.291, 1.575, 9.745], [3.808, 7.034, 6.341], [6.242, 3.49, 10.33], [7.553, 4.433, 10.06], [5.039, 7.69, 5.513], [5.57, 3.148, 13.316], [9.424, 8.111, 11.13], [7.909, 10.11, 10.361], [6.885, 2.038, 10.022], [5.497, 7.173, 11.146], [6.71, 7.757, 7.618], [0.316, 5.029, 7.523], [6.709, 0.478, 9.681], [3.551, 0.706, 13.568], [4.504, 6.445, 7.715], [2.979, 3.756, 7.418], [9.394, 4.724, 11.867], [2.89, 0.063, 10.703], [3.416, 0.591, 15.202], [4.164, 3.02, 8.242], [8.089, 8.963, 11.489], [8.459, -0.092, 15.371], [4.05, 3.232, 5.094], [1.816, 6.247, 9.629], [5.555, 2.891, 5.679], [0.767, 0.228, 12.461], [9.461, 0.794, 8.525], [3.743, 1.508, 8.651], [9.966, 0.881, 6.996], [5.402, 0.005, 10.471], [0.534, 10.145, 6.683], [2.902, 4.169, 5.827], [2.411, 9.718, 8.423], [5.952, 6.38, 9.79], [6.595, 4.036, 5.167], [5.014, 6.365, 12.43], [0.008, 2.388, 6.719], [5.744, 3.692, 11.816], [4.303, 8.214, 10.751], [1.541, 7.563, 10.25], [1.058, 9.168, 12.1], [0.559, 6.25, 8.534], [9.084, 4.483, 5.766], [4.199, 9.744, 11.214], [1.488, 8.949, 7.337], [4.855, 3.777, 9.497], [8.576, 0.774, 6.186], [6.12, 1.372, 5.504], [6.996, 5.216, 7.467], [7.029, 0.372, 6.44], [0.463, 7.816, 11.491], [2.605, 8.134, 6.451], [6.599, 0.377, 8.065], [6.583, 7.89, 5.994], [1.347, 1.466, 19.195], [2.259, 8.41, 21.163], [5.861, 4.967, 24.788], [0.942, -0.281, 22.982], [3.515, 3.418, 20.662], [2.053, 8.466, 23.264], [4.451, 8.117, 19.771], [8.718, 3.217, 22.783], [2.09, 3.403, 19.101], [1.0, 5.123, 19.075], [4.735, 4.198, 14.224], [8.603, 3.145, 20.666], [3.418, 1.469, 24.752], [0.769, 8.353, 19.508], [9.966, -0.285, 24.369], [3.472, -0.281, 22.788], [8.667, 1.468, 24.743], [2.056, 1.468, 23.273], [7.303, 4.966, 23.26], [8.666, 4.971, 24.739], [5.862, 8.462, 24.788], [7.589, 1.548, 21.176], [0.61, 1.467, 24.796], [4.717, -0.287, 24.373], [3.469, 3.216, 22.789], [9.426, 8.957, 20.041], [1.966, 8.69, 14.658], [6.188, 3.214, 22.981], [3.479, 6.617, 20.679], [4.716, 6.714, 24.366], [9.935, 3.108, 15.664], [4.716, 3.215, 24.374], [7.304, 1.466, 23.266], [5.725, -0.019, 20.252], [-0.295, 2.14, 20.114], [0.939, 3.217, 22.982], [4.626, 5.056, 20.536], [6.579, 8.63, 17.709], [8.716, 6.715, 22.777], [6.189, -0.285, 22.978], [7.891, 4.988, 21.218], [4.325, -0.225, 18.258], [8.066, 4.152, 15.046], [9.964, 3.216, 24.371], [5.674, 1.226, 18.448], [2.053, 4.968, 23.266], [0.608, 4.969, 24.79], [8.72, -0.28, 22.781], [2.218, 5.934, 14.888], [3.467, 6.714, 22.782], [5.861, 1.463, 24.792], [3.726, 9.923, 20.366], [0.285, 8.096, 17.564], [7.677, 0.645, 18.586], [7.742, -0.33, 20.421], [7.32, 3.554, 18.945], [6.939, 5.675, 14.577], [2.064, 4.991, 21.112], [4.705, 2.034, 16.765], [9.964, 6.716, 24.363], [7.225, 8.354, 21.17], [0.935, 6.717, 22.971], [3.419, 8.464, 24.738], [7.303, 8.465, 23.258], [1.182, 4.214, 15.35], [2.53, 1.445, 20.951], [6.187, 6.716, 22.971], [0.61, 8.463, 24.788], [8.494, 6.871, 20.662], [8.668, 8.467, 24.734], [3.417, 4.969, 24.744], [2.186, 6.703, 19.092], [7.401, 2.408, 16.366], [-0.045, 5.148, 12.906], [2.675, 2.95, 15.548], [1.01, 4.106, 13.154], [7.65, 6.166, 18.941], [6.822, 8.017, 11.556], [4.812, 2.406, 19.644], [0.885, 5.279, 17.035], [7.074, 2.931, 13.847], [-0.082, 0.705, 17.769], [8.076, 4.92, 16.906], [4.848, 8.236, 17.388], [4.92, 6.169, 16.646], [9.497, 4.422, 18.939], [8.928, 1.488, 16.936], [9.176, 9.713, 14.244], [1.191, 7.563, 15.846], [3.299, 1.74, 16.279], [2.34, 1.345, 17.357], [9.764, 8.376, 14.583], [1.896, -0.474, 19.325], [4.129, 9.88, 12.828], [-0.109, 6.541, 20.161], [8.233, 9.611, 12.99], [4.629, 1.835, 13.229], [9.749, 5.35, 14.26], [4.917, 6.221, 14.602], [5.112, 8.101, 15.118], [8.054, 4.801, 18.396], [0.565, 6.498, 12.448]]}, "run_times": ["melt and quench of 2 cells with the learned potential PET-MAD, 64 runs (174 atoms): 2,369 to 5,615 s each on 4 vCPUs (AMD EPYC, Intel Xeon).", "r²SCAN relaxation, 128 runs (174 atoms): 483 to 8,116 s each on 16 vCPUs (AMD EPYC, Intel Xeon).", "HSE06 single point, 4 runs (174 atoms): 619 to 844 s each on 16 vCPUs (AMD EPYC)."]}